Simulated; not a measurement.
{"formula": "BiVO4", "space_group": "I4_1/a", "property": "core-level binding energy in X-ray photoemission", "of": {"line": "O 1s"}, "method": {"name": "HSE06 without the valence electrons' spin–orbit coupling, with a core electron taken out of one atom in a supercell of 72 atoms, and the valence electrons relaxed (ΔSCF)", "program": "dft", "known_error": "In our tests without moments, this calculation in HSE06 missed 25 measured lines of B to Ti by 0.45 eV on average, mostly on the low side."}, "notes": ["The hole leaves the supercell charged. The DFT code adds 0.33 eV for its periodic images, with the electrons' permittivity of 5.8 to 6.8 that it gives in r²SCAN.", "Counted from the valence band's top, an energy tells as much of that top as of the atom's charge, and a spectrum that is counted from the Fermi level would lie higher.", "The energies are the calculation's own, with no measured line to set their scale. In the supercell, the DFT code's search for a lower state of the electrons was off. Satellites, vibrations and surfaces are left out.", "The remaining notes are on the crystal's structure and ground state.", "With spin–orbit coupling a gap in r²SCAN is usually too narrow, so it needn't be nearer the real one than the gap without."], "values": {"binding_energy_from_the_valence_band_top_eV": 526.95, "counted_from": "the valence band's top"}, "structure": {"origin_choice": 2, "cell": {"a": 5.121, "c": 11.621}, "sites": [["Bi", "4a", 0, 0.25, 0.125], ["V", "4b", 0, 0.25, 0.625], ["O", "16f", 0.1391, 0.0011, 0.7037]], "relaxed_in": "r²SCAN", "starting_structure": "a calculated one from the Materials Project"}, "ground_state": {"method": "r²SCAN", "program": "dft", "energy_above_hull_meV_per_atom": 0, "magnetic_order": "none"}, "notes_on_the_results": {"notes": ["The same calculation in plain r²SCAN gives 528.12 eV. Part of that difference is the core's own, and alike in all of the element's crystals.", "The energies include +0.09 eV, by which a finer search of the k-points moves their zero in the ground state's own functional.", "The remaining notes are on the crystal's structure and ground state.", "The crystal's relaxation began in space group C2/c with 12 atoms in the primitive cell, and ended within 0.03 Å of the higher symmetry of space group I4_1/a.", "Without spin–orbit coupling, a wide gap in r²SCAN of an oxide of Bi is typically within about 10% of the measured edge of absorption."]}, "run_times": {"this_property": ["HSE06 single point (12 atoms, 36 k-points): 14 s on 16 vCPUs (AMD EPYC).", "r²SCAN DFPT permittivity and Born charges with their ground state (12 atoms, 128 k-points, 128-point k-mesh for the density and further k-points of its own for the field's response): 19 s on 16 vCPUs (AMD EPYC).", "pydefect, image-charge correction: 2 s on 4 vCPUs (AMD EPYC).", "HSE06 ΔSCF core-level binding energy from a ground state and a spin-polarised core-hole run (72 atoms, 6 k-points): 18 min on 32 vCPUs (AMD EPYC).", "r²SCAN single point (12 atoms, 36 k-points): 7 s on 4 vCPUs (AMD EPYC).", "r²SCAN ΔSCF core-level binding energy from a ground state and a spin-polarised core-hole run (72 atoms, 6 k-points): 93 s on 16 vCPUs (AMD EPYC).", "Together these used 10 vCPU-hours."]}}